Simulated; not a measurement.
{"formula": "VMoIr6", "space_group": "P-6m2", "property": "Bader charges", "method": {"name": "r²SCAN, with Bader's analysis of the density", "program": "our DFT code", "known_error": "In our tests on over 100 crystals, our DFT code's and VASP's mean charges of an element differed by 0.01 e in the median, and by about 0.3 e at most, in perchlorates, where our DFT code's match a calculation with all the electrons."}, "notes": ["A Bader charge is not an oxidation state: in a salt it's usually smaller, and in an alloy it also counts how the atoms share the space.", "Our own script averages the atoms' charges, and gives any maximum of the density on a bond between two like atoms of a non-metal or metalloid to those atoms.", "Electrons between the atoms, as in an electride, count as an atom's unless the density has a maximum there.", "The values leave out spin–orbit coupling."], "values": {"mean_charges_e": {"V": 1.4, "Mo": 1.21, "Ir": -0.43}, "mean_basin_volumes_Å3": {"V": 8.5, "Mo": 11.3, "Ir": 15.5}}, "structure": {"cell": {"a": 5.464, "c": 4.359}, "sites": [["V", "1a", 0, 0, 0], ["Mo", "1d", "1/3", "2/3", 0.5], ["Ir", "3j", 0.5002, 0.4998, 0], ["Ir", "3k", 0.834, 0.166, 0.5]], "relaxed_in": "r²SCAN", "starting_structure": "a calculated one from the Open Quantum Materials Database"}, "ground_state": {"method": "r²SCAN", "program": "our DFT code", "energy_above_hull_meV_per_atom": 0, "magnetic_order": "none"}, "run_times": {"this_property": ["Our DFT code, r²SCAN single point with Bader charges (8 atoms, 972 k-points): 32 s on 4 vCPUs (AMD EPYC)."]}}